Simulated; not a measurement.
{"material": "amorphous Lu₂O₃", "nominal_atomic_percent": {"Lu": 40.0, "O": 60.0}, "how_its_cells_were_made": "The learned potential PET-MAD-S 1.6 cooled 6 melts of about 100 atoms (starting temperature 4000 to 4300 K) at 89 to 95 K/ps, with its pressure corrected to DFT's, to 45% of their starting temperature, and then to 300 K in a few ps. VASP, in r²SCAN+rVV10 without spin, then relaxed each glass's atoms and volume at 0 K. Springs kept the hot anions from pairing. So fast a quench leaves more disorder than a real glass has, and the composition may really crystallise or unmix.", "cell": "Number 6 of 6. One cell's values scatter about the glass's.", "atoms_in_the_cell": {"Lu": 40, "O": 60}, "structure": {"method": "A learned potential's quench, last relaxed in r²SCAN+rVV10 by our DFT code.", "cubic_cell_side_angstrom": 11.322, "positions_angstrom": {"Lu": [[10.44, 9.67, 2.63], [10.71, 6.49, 4.06], [10.55, 1.23, 5.39], [8.98, 4.3, 10.07], [3.72, 8.17, 11.3], [0.36, 1.63, 8.52], [0.34, 1.26, 2.29], [8.68, 0.52, 8.19], [6.83, 7.05, 10.82], [5.3, 5.18, 1.73], [2.65, 10.58, 7.85], [4.01, 7.79, 3.71], [3.59, 2.36, 8.59], [8.81, 4.12, 1.97], [2.12, 3.95, 3.07], [8.76, 9.33, 5.27], [9.17, 0.75, 11.28], [8.18, 1.01, 3.16], [3.17, 10.89, 2.64], [6.3, 1.91, 0.41], [3.17, 1.89, 0.37], [2.12, 6.23, 5.96], [9.98, 7.29, 11.29], [5.62, 10.66, 9.71], [0.85, 4.46, 10.96], [5.52, 0.5, 6.11], [8.03, 3.15, 6.45], [1.61, 6.98, 1.94], [4.85, 4.47, 5.85], [0.8, 10.55, 10.71], [7.69, 6.36, 7.66], [4.44, 7.92, 7.39], [1.37, 9.5, 5.09], [7.03, 6.28, 4.34], [5.21, 2.23, 3.29], [1.33, 7.53, 9.12], [4.06, 5.3, 9.49], [11.09, 4.43, 7.61], [6.9, 9.44, 1.72], [2.43, 2.07, 5.54]], "O": [[0.19, 5.77, 9.15], [1.44, 3.0, 1.22], [6.3, 0.51, 4.14], [10.95, 3.25, 9.69], [8.31, 9.7, 3.27], [10.63, 8.64, 4.7], [5.83, 6.88, 8.67], [4.81, 2.42, 5.4], [8.82, 2.44, 4.69], [7.3, 5.16, 0.62], [2.76, 4.34, 5.18], [9.95, 2.21, 7.28], [3.62, 0.92, 7.02], [2.81, 3.65, 10.16], [10.11, 0.25, 3.64], [0.57, 5.29, 2.8], [2.73, 9.25, 9.74], [4.76, 0.62, 1.54], [11.26, 8.64, 10.26], [5.97, 7.56, 2.83], [0.07, 5.78, 6.0], [7.51, 0.16, 1.16], [7.0, 1.45, 7.24], [4.8, 1.32, 10.11], [8.84, 5.63, 3.54], [1.1, 10.53, 3.27], [3.06, 1.73, 3.38], [7.12, 2.72, 2.25], [10.16, 5.09, 0.39], [4.43, 6.78, 5.61], [5.69, 4.64, 3.78], [3.11, 8.71, 1.87], [10.91, 7.69, 1.95], [1.8, 7.46, 4.23], [0.67, 2.39, 4.25], [8.53, 6.53, 9.69], [4.92, 10.02, 7.74], [4.76, 4.0, 8.0], [9.25, 10.9, 6.46], [8.22, 8.24, 0.65], [1.6, 3.03, 7.42], [6.93, 5.01, 6.16], [4.82, 6.33, 11.23], [2.0, 6.61, 11.09], [4.62, 3.27, 1.25], [2.99, 6.41, 8.09], [2.13, 8.59, 7.03], [1.08, 0.15, 6.41], [8.02, 2.46, 10.49], [7.71, 7.66, 5.98], [8.94, 4.58, 7.88], [10.47, 0.24, 9.56], [3.34, 5.81, 2.52], [5.64, 9.06, 11.14], [7.61, 10.95, 9.73], [1.96, 0.24, 0.93], [9.76, 2.15, 1.61], [10.69, 10.91, 0.94], [3.57, 9.76, 4.54], [2.04, 0.67, 9.4]]}}, "density": {"method": "The volume that VASP's r²SCAN+rVV10 gave after the learned potential's quench.", "known_error": "It was 4% from the measured density (root mean square) in 45 oxide glasses and dense films.", "g_per_cm3": 9.11}, "thermal_conductivity": {"method": "Calculated by the harmonic theory of Allen and Feldman, in r²SCAN+rVV10 without spin, by our plane-wave PAW DFT code. That relaxed the cell's atoms again at its volume, to 0.003 eV/Å, and found its force constants by perturbation theory, at 500 eV and Γ. They were interpolated to 4×4×4 wavevectors, with the long-ranged forces of the Born charges. A mode's diffusivity sums its couplings to the others by the heat flux, and we gave that sum's delta function a Gaussian's standard deviation of 0.95 meV, which is four spacings of the lower half of the modes. The modes have Bose–Einstein statistics, and the structure is frozen at every temperature. Anharmonicity, the long free paths of sound waves, any electrons' heat and a film's interfaces are left out.", "known_error": "It usually reads low, and it failed its check on films. For about 55 bulk oxide glasses at room temperature, it gave a median 0.8 of the measured value, and 0.65 to 1.1 for eight in ten. About a quarter of those were measured as diffusivities, which we multiplied by our own heat capacities. For 19 oxide and nitride films the median was 0.8 too, but that range was 0.5 to 1.6, and it predicted the changes between one laboratory's films no better than assuming none. In–Zn and In–Ga–Zn oxides read 0.45 to 0.75, and no oxide of Hf or Zr could be checked. Other temperatures are nearly unchecked, and the cold values can be much lower still, as Si₃N₄'s was at 100 K.", "at_300_k_w_per_m_k": 0.683, "along_x_y_and_z_at_300_k_w_per_m_k": [0.696, 0.644, 0.708], "by_temperature_w_per_m_k": {"100 K": 0.384, "150 K": 0.501, "200 K": 0.585, "250 K": 0.643, "300 K": 0.683, "400 K": 0.73, "500 K": 0.756, "600 K": 0.771}}, "dielectric_response": {"method": "Perturbation theory in r²SCAN+rVV10 by our DFT code, on a shifted 2×2×2 mesh, with the ions' part from the harmonic modes at Γ. One soft mode can dominate that part in a cell.", "known_error": "These weren't themselves checked against measurements. In 356 oxide cells both constants were a median 2% above those of a method in VASP, whose static constant erred by about 25% against measured oxides. That one was 1.6 to 1.8 times too high for five of nine films with much La or Zr, and only 0.4 to 0.6 of the four highest measured constants, those of Nb₂O₅, SrTa₂O₆, LaLuO₃ and a bismuth borate.", "electronic_dielectric_constant": 3.88, "static_dielectric_constant": 15.8, "mean_born_charges_e": {"Lu": 3.55, "O": -2.37}}, "run_times": ["r²SCAN+rVV10 relaxation, perturbation theory with a field and Allen–Feldman sums in our DFT code (100 atoms): 985 s on 16 vCPUs (AMD EPYC)."]}